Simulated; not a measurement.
{"material": "amorphous Ca₀.₉Ti₀.₁O₁.₁ on 4H-SiC", "family": "amorphous insulators on GaN and silicon carbide", "design": {"channel": "4H-SiC", "host": "Ca", "guest": "Ti", "share": 0.1, "nitrogen": 0}, "what": "one periodic stack of amorphous Ca₀.₉Ti₀.₁O₁.₁ and 4H-SiC(0001), with two interfaces", "formula": "Ca44Ti5C120H24O66Si120", "method": "Quenched from the melt with the learned potential PET-MAD, and partly relaxed in r²SCAN with the channel's inner planes held. The barriers use this stack's line-up, HSE06 edges for the channel, and dielectric-dependent PBE0 edges for the vibrating glass. The channel is two mirrored halves, whose backs are capped with hydrogen and face each other across a gap.", "check_against_measurements": {"summary": "Barriers for holes were compared with 18 photoemission values from three groups, mostly of simple oxides on GaN. A change of insulator within one group's values was 0.63 eV off, against 1.03 eV for predicting no change, but among the metal oxides alone it was hardly better than predicting no change. Barriers for electrons failed the same check (1.6 eV off, no better than no change), and oxynitrides, the interface's own dipole and the other properties are unchecked.", "properties": {"barrier for holes": {"bar": "missed, with an error in a change of 0.63 eV, where 0.5 was allowed and predicting no change gives 1.03", "least_change_taken_as_resolved": "0.65 eV"}}, "failed": {"barrier for electrons": "an error in a change of 1.63 eV, against a bar of 0.50 and 1.60 for predicting no change"}}, "known_limit": "Against 12 measured cases on GaN and SiC, ten of this method's conduction edges were within about 0.8 eV, as often high as low. MgO's was about 3 eV too low, and that of an oxide of Al and Ti 1.5 eV too high. So a change in the barrier for electrons between insulators was no better than predicting none.", "caveats": ["By our own rule, a cell is partly crystallised if its cations' strongest Bragg peak is over half a perfect crystal's. Glassy ones have 0.15 to 0.4 of it, and some lie between.", "The hybrid's gaps of these glasses can miss those of real films by about 2 eV either way. Silica's is 9.9 eV against a measured 8.9 (Afanas'ev and Stesmans, 2000), and MgO's barriers on GaN are 2.3 eV for holes and 0.1 for electrons, against a measured 1.2 and 2.8 (Supardan and colleagues, 2019)."], "quench_ps": 13.8, "partly_crystallised": false, "strongest_bragg_peak_of_the_cations": 0.352, "barriers_ev": {"electrons": -1.648, "holes": 3.65}, "r2scan_gap_at_one_k_point_ev": 0.019, "largest_force_left_ev_angstrom": 0.049, "structure_from_learned_potential": {"lattice_angstrom": [[9.228, 5.328, 0.0], [-9.228, 5.328, 0.0], [0.0, 0.0, 52.768]], "sites_fractional": [["Si", 0.0, 0.5054, 0.5194], ["Si", 0.1643, 0.8336, 0.5205], ["Si", 0.9997, 0.9982, 0.5199], ["Si", 0.161, 0.3302, 0.5208], ["Si", 0.3327, 0.6616, 0.5202], ["Si", 0.3356, 0.17, 0.5196], ["Si", 0.4968, 0.4993, 0.5195], ["Si", 0.6657, 0.8368, 0.5206], ["Si", 0.4925, 0.9939, 0.5198], ["Si", 0.6693, 0.3306, 0.5202], ["Si", 0.8264, 0.6648, 0.5199], ["Si", 0.8304, 0.1644, 0.5196], ["C", 0.1689, 0.6692, 0.5078], ["C", 0.3299, 0.9998, 0.5076], ["C", 0.1659, 0.1665, 0.5079], ["C", 0.329, 0.4952, 0.5075], ["C", 0.4976, 0.8306, 0.5077], ["C", 0.5033, 0.3351, 0.5077], ["C", 0.6627, 0.668, 0.5077], ["C", 0.8336, 0.0, 0.5076], ["C", 0.6627, 0.1618, 0.5076], ["C", 0.8312, 0.5001, 0.5075], ["C", 0.9969, 0.8303, 0.5078], ["C", 0.9968, 0.334, 0.508], ["Si", 0.1674, 0.6675, 0.4721], ["Si", 0.3325, 0.9997, 0.472], ["Si", 0.1665, 0.1669, 0.4721], ["Si", 0.3323, 0.4989, 0.472], ["Si", 0.4996, 0.8327, 0.4721], ["Si", 0.5009, 0.3338, 0.472], ["Si", 0.6659, 0.6671, 0.472], ["Si", 0.8333, 0.9999, 0.472], ["Si", 0.6658, 0.1657, 0.472], ["Si", 0.8327, 0.5, 0.4719], ["Si", 0.9995, 0.8327, 0.4721], ["Si", 0.9996, 0.3334, 0.4721], ["C", 0.1667, 0.5, 0.4598], ["C", 0.3333, 0.8333, 0.4598], ["C", 0.1667, 1.0, 0.4598], ["C", 0.3333, 0.3333, 0.4598], ["C", 0.5, 0.6667, 0.4598], ["C", 0.5, 0.1667, 0.4598], ["C", 0.6667, 0.5, 0.4598], ["C", 0.8333, 0.8333, 0.4598], ["C", 0.6667, 1.0, 0.4598], ["C", 0.8333, 0.3333, 0.4598], ["C", 0.0, 0.6667, 0.4598], ["C", 0.0, 0.1667, 0.4598], ["Si", 0.1667, 0.5, 0.4239], ["Si", 0.3333, 0.8333, 0.4239], ["Si", 0.1667, 1.0, 0.4239], ["Si", 0.3333, 0.3333, 0.4239], ["Si", 0.5, 0.6667, 0.4239], ["Si", 0.5, 0.1667, 0.4239], ["Si", 0.6667, 0.5, 0.4239], ["Si", 0.8333, 0.8333, 0.4239], ["Si", 0.6667, 1.0, 0.4239], ["Si", 0.8333, 0.3333, 0.4239], ["Si", 0.0, 0.6667, 0.4239], ["Si", 0.0, 0.1667, 0.4239], ["C", 0.1667, 0.6667, 0.412], ["C", 0.3333, 0.0, 0.412], ["C", 0.1667, 0.1667, 0.412], ["C", 0.3333, 0.5, 0.412], ["C", 0.5, 0.8333, 0.412], ["C", 0.5, 0.3333, 0.412], ["C", 0.6667, 0.6667, 0.412], ["C", 0.8333, 0.0, 0.412], ["C", 0.6667, 0.1667, 0.412], ["C", 0.8333, 0.5, 0.412], ["C", 0.0, 0.8333, 0.412], ["C", 0.0, 0.3333, 0.412], ["Si", 0.1667, 0.6667, 0.3762], ["Si", 0.3333, 0.0, 0.3762], ["Si", 0.1667, 0.1667, 0.3762], ["Si", 0.3333, 0.5, 0.3762], ["Si", 0.5, 0.8333, 0.3762], ["Si", 0.5, 0.3333, 0.3762], ["Si", 0.6667, 0.6667, 0.3762], ["Si", 0.8333, 0.0, 0.3762], ["Si", 0.6667, 0.1667, 0.3762], ["Si", 0.8333, 0.5, 0.3762], ["Si", 0.0, 0.8333, 0.3762], ["Si", 0.0, 0.3333, 0.3762], ["C", 1.0, 0.5, 0.3644], ["C", 0.1667, 0.8333, 0.3644], ["C", 0.0, 0.0, 0.3644], ["C", 0.1667, 0.3333, 0.3644], ["C", 0.3333, 0.6667, 0.3644], ["C", 0.3333, 0.1667, 0.3644], ["C", 0.5, 0.5, 0.3644], ["C", 0.6667, 0.8333, 0.3644], ["C", 0.5, 1.0, 0.3644], ["C", 0.6667, 0.3333, 0.3644], ["C", 0.8333, 0.6667, 0.3644], ["C", 0.8333, 0.1667, 0.3644], ["Si", 1.0, 0.5, 0.3285], ["Si", 0.1667, 0.8333, 0.3285], ["Si", 0.0, 0.0, 0.3285], ["Si", 0.1667, 0.3333, 0.3285], ["Si", 0.3333, 0.6667, 0.3285], ["Si", 0.3333, 0.1667, 0.3285], ["Si", 0.5, 0.5, 0.3285], ["Si", 0.6667, 0.8333, 0.3285], ["Si", 0.5, 1.0, 0.3285], ["Si", 0.6667, 0.3333, 0.3285], ["Si", 0.8333, 0.6667, 0.3285], ["Si", 0.8333, 0.1667, 0.3285], ["C", 0.1667, 0.6667, 0.3165], ["C", 0.3333, 0.0, 0.3165], ["C", 0.1667, 0.1667, 0.3165], ["C", 0.3333, 0.5, 0.3165], ["C", 0.5, 0.8333, 0.3165], ["C", 0.5, 0.3333, 0.3165], ["C", 0.6667, 0.6667, 0.3165], ["C", 0.8333, 0.0, 0.3165], ["C", 0.6667, 0.1667, 0.3165], ["C", 0.8333, 0.5, 0.3165], ["C", 0.0, 0.8333, 0.3165], ["C", 0.0, 0.3333, 0.3165], ["H", 0.1667, 0.6667, 0.2962], ["H", 0.3333, 0.0, 0.2962], ["H", 0.1667, 0.1667, 0.2962], ["H", 0.3333, 0.5, 0.2962], ["H", 0.5, 0.8333, 0.2962], ["H", 0.5, 0.3333, 0.2962], ["H", 0.6667, 0.6667, 0.2962], ["H", 0.8333, 0.0, 0.2962], ["H", 0.6667, 0.1667, 0.2962], ["H", 0.8333, 0.5, 0.2962], ["H", 0.0, 0.8333, 0.2962], ["H", 0.0, 0.3333, 0.2962], ["Si", 0.0019, 0.5054, 0.9986], ["Si", 0.1683, 0.8365, 0.0001], ["Si", 0.0028, 0.0056, 0.9996], ["Si", 0.1663, 0.3347, 0.0002], ["Si", 0.332, 0.6664, 0.0005], ["Si", 0.3368, 0.1631, 0.9991], ["Si", 0.4994, 0.4979, 0.9983], ["Si", 0.6636, 0.8303, 0.0], ["Si", 0.4984, 0.9948, 0.999], ["Si", 0.668, 0.3355, 0.9995], ["Si", 0.8369, 0.6719, 0.9987], ["Si", 0.8305, 0.1692, 0.0001], ["C", 0.1662, 0.6679, 0.0122], ["C", 0.3353, 0.9991, 0.0123], ["C", 0.17, 0.1688, 0.0118], ["C", 0.335, 0.5001, 0.0117], ["C", 0.4996, 0.8315, 0.0125], ["C", 0.5007, 0.3342, 0.0114], ["C", 0.666, 0.6644, 0.0112], ["C", 0.8321, 0.0009, 0.0115], ["C", 0.6639, 0.1666, 0.0118], ["C", 0.835, 0.5033, 0.0112], ["C", 0.0007, 0.837, 0.0119], ["C", 0.9992, 0.3359, 0.0116], ["Si", 0.1663, 0.6667, 0.0475], ["Si", 0.3339, 0.9999, 0.0475], ["Si", 0.1674, 0.1668, 0.0473], ["Si", 0.3341, 0.4999, 0.0474], ["Si", 0.4999, 0.8332, 0.0477], ["Si", 0.5, 0.3337, 0.0472], ["Si", 0.6663, 0.6657, 0.0472], ["Si", 0.8331, 0.0001, 0.0473], ["Si", 0.6658, 0.1665, 0.0474], ["Si", 0.8339, 0.5008, 0.0471], ["Si", 1.0, 0.834, 0.0474], ["Si", 0.9998, 0.3341, 0.0474], ["C", 0.1667, 0.5, 0.0595], ["C", 0.3333, 0.8333, 0.0595], ["C", 0.1667, 1.0, 0.0595], ["C", 0.3333, 0.3333, 0.0595], ["C", 0.5, 0.6667, 0.0595], ["C", 0.5, 0.1667, 0.0595], ["C", 0.6667, 0.5, 0.0595], ["C", 0.8333, 0.8333, 0.0595], ["C", 0.6667, 1.0, 0.0595], ["C", 0.8333, 0.3333, 0.0595], ["C", 0.0, 0.6667, 0.0595], ["C", 0.0, 0.1667, 0.0595], ["Si", 0.1667, 0.5, 0.0954], ["Si", 0.3333, 0.8333, 0.0954], ["Si", 0.1667, 1.0, 0.0954], ["Si", 0.3333, 0.3333, 0.0954], ["Si", 0.5, 0.6667, 0.0954], ["Si", 0.5, 0.1667, 0.0954], ["Si", 0.6667, 0.5, 0.0954], ["Si", 0.8333, 0.8333, 0.0954], ["Si", 0.6667, 1.0, 0.0954], ["Si", 0.8333, 0.3333, 0.0954], ["Si", 0.0, 0.6667, 0.0954], ["Si", 0.0, 0.1667, 0.0954], ["C", 0.1667, 0.6667, 0.1074], ["C", 0.3333, 0.0, 0.1074], ["C", 0.1667, 0.1667, 0.1074], ["C", 0.3333, 0.5, 0.1074], ["C", 0.5, 0.8333, 0.1074], ["C", 0.5, 0.3333, 0.1074], ["C", 0.6667, 0.6667, 0.1074], ["C", 0.8333, 0.0, 0.1074], ["C", 0.6667, 0.1667, 0.1074], ["C", 0.8333, 0.5, 0.1074], ["C", 0.0, 0.8333, 0.1074], ["C", 0.0, 0.3333, 0.1074], ["Si", 0.1667, 0.6667, 0.1432], ["Si", 0.3333, 0.0, 0.1432], ["Si", 0.1667, 0.1667, 0.1432], ["Si", 0.3333, 0.5, 0.1432], ["Si", 0.5, 0.8333, 0.1432], ["Si", 0.5, 0.3333, 0.1432], ["Si", 0.6667, 0.6667, 0.1432], ["Si", 0.8333, 0.0, 0.1432], ["Si", 0.6667, 0.1667, 0.1432], ["Si", 0.8333, 0.5, 0.1432], ["Si", 0.0, 0.8333, 0.1432], ["Si", 0.0, 0.3333, 0.1432], ["C", 1.0, 0.5, 0.155], ["C", 0.1667, 0.8333, 0.155], ["C", 0.0, 0.0, 0.155], ["C", 0.1667, 0.3333, 0.155], ["C", 0.3333, 0.6667, 0.155], ["C", 0.3333, 0.1667, 0.155], ["C", 0.5, 0.5, 0.155], ["C", 0.6667, 0.8333, 0.155], ["C", 0.5, 1.0, 0.155], ["C", 0.6667, 0.3333, 0.155], ["C", 0.8333, 0.6667, 0.155], ["C", 0.8333, 0.1667, 0.155], ["Si", 1.0, 0.5, 0.1909], ["Si", 0.1667, 0.8333, 0.1909], ["Si", 0.0, 0.0, 0.1909], ["Si", 0.1667, 0.3333, 0.1909], ["Si", 0.3333, 0.6667, 0.1909], ["Si", 0.3333, 0.1667, 0.1909], ["Si", 0.5, 0.5, 0.1909], ["Si", 0.6667, 0.8333, 0.1909], ["Si", 0.5, 1.0, 0.1909], ["Si", 0.6667, 0.3333, 0.1909], ["Si", 0.8333, 0.6667, 0.1909], ["Si", 0.8333, 0.1667, 0.1909], ["C", 0.1667, 0.6667, 0.2028], ["C", 0.3333, 0.0, 0.2028], ["C", 0.1667, 0.1667, 0.2028], ["C", 0.3333, 0.5, 0.2028], ["C", 0.5, 0.8333, 0.2028], ["C", 0.5, 0.3333, 0.2028], ["C", 0.6667, 0.6667, 0.2028], ["C", 0.8333, 0.0, 0.2028], ["C", 0.6667, 0.1667, 0.2028], ["C", 0.8333, 0.5, 0.2028], ["C", 0.0, 0.8333, 0.2028], ["C", 0.0, 0.3333, 0.2028], ["H", 0.1667, 0.6667, 0.2231], ["H", 0.3333, 0.0, 0.2231], ["H", 0.1667, 0.1667, 0.2231], ["H", 0.3333, 0.5, 0.2231], ["H", 0.5, 0.8333, 0.2231], ["H", 0.5, 0.3333, 0.2231], ["H", 0.6667, 0.6667, 0.2231], ["H", 0.8333, 0.0, 0.2231], ["H", 0.6667, 0.1667, 0.2231], ["H", 0.8333, 0.5, 0.2231], ["H", 0.0, 0.8333, 0.2231], ["H", 0.0, 0.3333, 0.2231], ["Ti", 0.0396, 0.9758, 0.7959], ["Ca", 0.1899, 0.6992, 0.9438], ["Ca", 0.6519, 0.2854, 0.7599], ["O", 0.7915, 0.8286, 0.6094], ["Ca", 0.9969, 0.3383, 0.9451], ["O", 0.6765, 0.4411, 0.9009], ["Ti", 0.8481, 0.7857, 0.686], ["Ca", 0.0451, 0.591, 0.6321], ["O", 0.6721, 0.8498, 0.5515], ["O", 0.0042, 0.9948, 0.5506], ["O", 0.1428, 0.4944, 0.6052], ["O", 0.7817, 0.8883, 0.6689], ["Ca", 0.7095, 0.5896, 0.6307], ["O", 0.328, 0.6633, 0.9699], ["Ca", 0.3454, 0.5622, 0.8314], ["O", 0.1722, 0.859, 0.6087], ["O", 0.5012, 0.483, 0.6055], ["Ca", 0.7984, 0.8349, 0.8333], ["Ca", 0.8645, 0.1554, 0.6777], ["O", 0.0029, 0.5238, 0.55], ["O", 0.1521, 0.2918, 0.9134], ["O", 0.0038, 0.0166, 0.9688], ["Ca", 0.0477, 0.2818, 0.6271], ["Ca", 0.975, 0.8416, 0.8835], ["O", 0.322, 0.0494, 0.6527], ["O", 0.9134, 0.029, 0.8063], ["Ca", 0.6977, 0.5087, 0.9427], ["Ca", 0.3185, 0.7988, 0.5752], ["O", 0.6785, 0.3203, 0.5511], ["O", 0.7659, 0.4398, 0.8004], ["O", 0.0113, 0.9062, 0.7054], ["Ca", 0.2956, 0.2866, 0.9465], ["Ca", 0.7307, 0.2847, 0.6315], ["O", 0.2246, 0.7229, 0.8348], ["O", 0.3481, 0.1818, 0.5502], ["O", 0.787, 0.273, 0.8423], ["Ca", 0.329, 0.2625, 0.7887], ["Ti", 0.2288, 0.4461, 0.8923], ["O", 0.8524, 0.6774, 0.8536], ["O", 0.6562, 0.0959, 0.6602], ["O", 0.1394, 0.0716, 0.7679], ["Ca", 0.9409, 0.1218, 0.8943], ["O", 0.102, 0.773, 0.9078], ["O", 0.6025, 0.3697, 0.657], ["O", 0.2048, 0.0367, 0.8162], ["O", 0.0534, 0.1559, 0.66], ["O", 0.8153, 0.1566, 0.6065], ["Ca", 0.8135, 0.3566, 0.885], ["Ca", 0.3834, 0.2844, 0.63], ["O", 0.8423, 0.5138, 0.6097], ["Ca", 0.5269, 0.4073, 0.7192], ["O", 0.3442, 0.1716, 0.7101], ["Ca", 0.9683, 0.6633, 0.5757], ["Ca", 0.6086, 0.507, 0.864], ["Ca", 0.3102, 0.4748, 0.5786], ["O", 0.3355, 0.6497, 0.551], ["O", 0.0095, 0.5154, 0.9675], ["Ca", 0.6529, 0.6779, 0.5756], ["Ca", 0.2582, 0.2076, 0.8482], ["O", 0.3455, 0.1574, 0.9688], ["Ca", 0.6372, 0.1261, 0.5751], ["Ca", 0.5247, 0.3449, 0.5736], ["O", 0.6713, 0.3413, 0.9686], ["Ca", 0.1775, 0.0832, 0.6803], ["O", 0.9123, 0.7108, 0.6602], ["Ca", 0.9788, 0.2224, 0.8303], ["Ca", 0.673, 0.5855, 0.79], ["O", 0.4921, 0.4991, 0.5505], ["Ca", 0.3424, 0.9354, 0.8128], ["Ca", 0.9671, 0.6292, 0.8233], ["O", 0.5806, 0.6445, 0.8239], ["O", 0.1618, 0.836, 0.5519], ["Ca", 0.52, 0.1613, 0.6822], ["O", 0.6554, 0.8191, 0.9692], ["O", 0.3573, 0.4454, 0.8693], ["O", 0.1477, 0.3266, 0.5517], ["O", 0.8908, 0.9189, 0.9138], ["O", 0.8107, 0.6602, 0.5508], ["O", 0.6753, 0.3141, 0.7172], ["Ca", 0.8046, 0.4739, 0.6836], ["O", 0.8087, 0.2023, 0.915], ["O", 0.3038, 0.6162, 0.9104], ["Ca", 0.0193, 0.86, 0.9438], ["O", 0.496, 0.4933, 0.9661], ["O", 0.1639, 0.3385, 0.9695], ["O", 0.8237, 0.1741, 0.9691], ["O", 0.9203, 0.7771, 0.7984], ["O", 0.8427, 0.6827, 0.9678], ["Ca", 0.666, 0.9342, 0.6337], ["Ca", 0.8583, 0.0101, 0.5768], ["O", 0.0045, 0.0616, 0.8587], ["O", 0.4754, 0.9769, 0.5505], ["Ti", 0.6541, 0.2821, 0.821], ["O", 0.1503, 0.1551, 0.6091], ["O", 0.5247, 0.4, 0.7638], ["O", 0.4587, 0.1539, 0.6045], ["O", 0.9302, 0.3881, 0.6581], ["O", 0.2176, 0.3341, 0.8182], ["O", 0.4527, 0.8908, 0.6146], ["Ti", 0.3539, 0.9824, 0.6223], ["Ca", 0.9772, 0.3545, 0.5738], ["O", 0.826, 0.1601, 0.5507], ["Ca", 0.1858, 0.9927, 0.7336], ["Ca", 0.1851, 0.0376, 0.5754], ["Ca", 0.6228, 0.1595, 0.9446], ["O", 0.5009, 0.9823, 0.9686], ["O", 0.5505, 0.1362, 0.798], ["Ca", 0.8165, 0.9934, 0.9476], ["Ca", 0.4816, 0.6704, 0.945], ["Ca", 0.1964, 0.6994, 0.8789], ["O", 0.1677, 0.8399, 0.9697], ["Ca", 0.9998, 0.9455, 0.6316], ["O", 0.7197, 0.6213, 0.7025], ["O", 0.0758, 0.4422, 0.8758], ["O", 0.5158, 0.3024, 0.838]]}, "structure_after_r2scan": {"lattice_angstrom": [[9.228, 5.328, 0.0], [-9.228, 5.328, 0.0], [0.0, 0.0, 52.768]], "sites_fractional": [["Si", 0.0006, 0.505, 0.5191], ["Si", 0.1655, 0.8335, 0.5203], ["Si", 0.0011, 0.9986, 0.5197], ["Si", 0.1627, 0.3307, 0.5206], ["Si", 0.3335, 0.6626, 0.52], ["Si", 0.336, 0.1699, 0.5193], ["Si", 0.4982, 0.5002, 0.5193], ["Si", 0.6666, 0.8372, 0.5204], ["Si", 0.4943, 0.9952, 0.5196], ["Si", 0.6704, 0.3316, 0.5199], ["Si", 0.8285, 0.6654, 0.5197], ["Si", 0.8318, 0.1652, 0.5193], ["C", 0.169, 0.6686, 0.5077], ["C", 0.3306, 0.9997, 0.5076], ["C", 0.1663, 0.1664, 0.5078], ["C", 0.3299, 0.4957, 0.5076], ["C", 0.4982, 0.831, 0.5077], ["C", 0.5034, 0.3351, 0.5077], ["C", 0.6639, 0.6682, 0.5078], ["C", 0.8343, 0.0, 0.5077], ["C", 0.6635, 0.1624, 0.5076], ["C", 0.8318, 0.5001, 0.5074], ["C", 0.9978, 0.8304, 0.5078], ["C", 0.9978, 0.334, 0.5079], ["Si", 0.1677, 0.6677, 0.472], ["Si", 0.3328, 0.9999, 0.4719], ["Si", 0.1669, 0.1671, 0.472], ["Si", 0.3327, 0.4993, 0.4719], ["Si", 0.5, 0.833, 0.472], ["Si", 0.5012, 0.3341, 0.472], ["Si", 0.6664, 0.6675, 0.472], ["Si", 0.8337, 0.0001, 0.472], ["Si", 0.6662, 0.166, 0.4719], ["Si", 0.8331, 0.5003, 0.4718], ["Si", 0.0, 0.833, 0.472], ["Si", 0.0, 0.3337, 0.472], ["C", 0.1667, 0.5, 0.4598], ["C", 0.3333, 0.8333, 0.4598], ["C", 0.1667, 1.0, 0.4598], ["C", 0.3333, 0.3333, 0.4598], ["C", 0.5, 0.6667, 0.4598], ["C", 0.5, 0.1667, 0.4598], ["C", 0.6667, 0.5, 0.4598], ["C", 0.8333, 0.8333, 0.4598], ["C", 0.6667, 1.0, 0.4598], ["C", 0.8333, 0.3333, 0.4598], ["C", 0.0, 0.6667, 0.4598], ["C", 0.0, 0.1667, 0.4598], ["Si", 0.1667, 0.5, 0.4239], ["Si", 0.3333, 0.8333, 0.4239], ["Si", 0.1667, 1.0, 0.4239], ["Si", 0.3333, 0.3333, 0.4239], ["Si", 0.5, 0.6667, 0.4239], ["Si", 0.5, 0.1667, 0.4239], ["Si", 0.6667, 0.5, 0.4239], ["Si", 0.8333, 0.8333, 0.4239], ["Si", 0.6667, 1.0, 0.4239], ["Si", 0.8333, 0.3333, 0.4239], ["Si", 0.0, 0.6667, 0.4239], ["Si", 0.0, 0.1667, 0.4239], ["C", 0.1667, 0.6667, 0.412], ["C", 0.3333, 0.0, 0.412], ["C", 0.1667, 0.1667, 0.412], ["C", 0.3333, 0.5, 0.412], ["C", 0.5, 0.8333, 0.412], ["C", 0.5, 0.3333, 0.412], ["C", 0.6667, 0.6667, 0.412], ["C", 0.8333, 0.0, 0.412], ["C", 0.6667, 0.1667, 0.412], ["C", 0.8333, 0.5, 0.412], ["C", 0.0, 0.8333, 0.412], ["C", 0.0, 0.3333, 0.412], ["Si", 0.1667, 0.6667, 0.3762], ["Si", 0.3333, 0.0, 0.3762], ["Si", 0.1667, 0.1667, 0.3762], ["Si", 0.3333, 0.5, 0.3762], ["Si", 0.5, 0.8333, 0.3762], ["Si", 0.5, 0.3333, 0.3762], ["Si", 0.6667, 0.6667, 0.3762], ["Si", 0.8333, 0.0, 0.3762], ["Si", 0.6667, 0.1667, 0.3762], ["Si", 0.8333, 0.5, 0.3762], ["Si", 0.0, 0.8333, 0.3762], ["Si", 0.0, 0.3333, 0.3762], ["C", 1.0, 0.5, 0.3644], ["C", 0.1667, 0.8333, 0.3644], ["C", 0.0, 0.0, 0.3644], ["C", 0.1667, 0.3333, 0.3644], ["C", 0.3333, 0.6667, 0.3644], ["C", 0.3333, 0.1667, 0.3644], ["C", 0.5, 0.5, 0.3644], ["C", 0.6667, 0.8333, 0.3644], ["C", 0.5, 1.0, 0.3644], ["C", 0.6667, 0.3333, 0.3644], ["C", 0.8333, 0.6667, 0.3644], ["C", 0.8333, 0.1667, 0.3644], ["Si", 1.0, 0.5, 0.3285], ["Si", 0.1667, 0.8333, 0.3285], ["Si", 0.0, 0.0, 0.3285], ["Si", 0.1667, 0.3333, 0.3285], ["Si", 0.3333, 0.6667, 0.3285], ["Si", 0.3333, 0.1667, 0.3285], ["Si", 0.5, 0.5, 0.3285], ["Si", 0.6667, 0.8333, 0.3285], ["Si", 0.5, 1.0, 0.3285], ["Si", 0.6667, 0.3333, 0.3285], ["Si", 0.8333, 0.6667, 0.3285], ["Si", 0.8333, 0.1667, 0.3285], ["C", 0.1667, 0.6667, 0.3165], ["C", 0.3333, 0.0, 0.3165], ["C", 0.1667, 0.1667, 0.3165], ["C", 0.3333, 0.5, 0.3165], ["C", 0.5, 0.8333, 0.3165], ["C", 0.5, 0.3333, 0.3165], ["C", 0.6667, 0.6667, 0.3165], ["C", 0.8333, 0.0, 0.3165], ["C", 0.6667, 0.1667, 0.3165], ["C", 0.8333, 0.5, 0.3165], ["C", 0.0, 0.8333, 0.3165], ["C", 0.0, 0.3333, 0.3165], ["H", 0.1667, 0.6667, 0.2962], ["H", 0.3333, 0.0, 0.2962], ["H", 0.1667, 0.1667, 0.2962], ["H", 0.3333, 0.5, 0.2962], ["H", 0.5, 0.8333, 0.2962], ["H", 0.5, 0.3333, 0.2962], ["H", 0.6667, 0.6667, 0.2962], ["H", 0.8333, 0.0, 0.2962], ["H", 0.6667, 0.1667, 0.2962], ["H", 0.8333, 0.5, 0.2962], ["H", 0.0, 0.8333, 0.2962], ["H", 0.0, 0.3333, 0.2962], ["Si", 0.0022, 0.5052, 0.9985], ["Si", 0.1693, 0.8362, 0.0004], ["Si", 0.0035, 0.0054, 0.9998], ["Si", 0.1677, 0.3339, 0.0003], ["Si", 0.3328, 0.6653, 0.0006], ["Si", 0.3366, 0.1622, 0.9992], ["Si", 0.501, 0.4982, 0.9986], ["Si", 0.6647, 0.8307, 0.0001], ["Si", 0.4979, 0.9939, 0.9987], ["Si", 0.668, 0.3348, 0.9996], ["Si", 0.8376, 0.6722, 0.9989], ["Si", 0.8311, 0.1682, 0.0003], ["C", 0.1668, 0.6671, 0.012], ["C", 0.3355, 0.9984, 0.0123], ["C", 0.1701, 0.1679, 0.0118], ["C", 0.3355, 0.4993, 0.0117], ["C", 0.4996, 0.8309, 0.0122], ["C", 0.5006, 0.3332, 0.0113], ["C", 0.667, 0.6647, 0.0112], ["C", 0.8325, 0.0004, 0.0114], ["C", 0.6639, 0.1655, 0.0115], ["C", 0.835, 0.5027, 0.011], ["C", 0.0013, 0.8366, 0.0118], ["C", 0.9997, 0.3353, 0.0113], ["Si", 0.1666, 0.6668, 0.0475], ["Si", 0.3343, 0.0001, 0.0476], ["Si", 0.1678, 0.1669, 0.0474], ["Si", 0.3345, 0.5, 0.0475], ["Si", 0.5, 0.8334, 0.0476], ["Si", 0.5002, 0.3337, 0.0472], ["Si", 0.6666, 0.666, 0.0472], ["Si", 0.8333, 0.0002, 0.0474], ["Si", 0.6658, 0.1664, 0.0473], ["Si", 0.8341, 0.5009, 0.0471], ["Si", 0.0003, 0.8341, 0.0474], ["Si", 0.0, 0.3343, 0.0473], ["C", 0.1667, 0.5, 0.0595], ["C", 0.3333, 0.8333, 0.0595], ["C", 0.1667, 1.0, 0.0595], ["C", 0.3333, 0.3333, 0.0595], ["C", 0.5, 0.6667, 0.0595], ["C", 0.5, 0.1667, 0.0595], ["C", 0.6667, 0.5, 0.0595], ["C", 0.8333, 0.8333, 0.0595], ["C", 0.6667, 1.0, 0.0595], ["C", 0.8333, 0.3333, 0.0595], ["C", 0.0, 0.6667, 0.0595], ["C", 0.0, 0.1667, 0.0595], ["Si", 0.1667, 0.5, 0.0954], ["Si", 0.3333, 0.8333, 0.0954], ["Si", 0.1667, 1.0, 0.0954], ["Si", 0.3333, 0.3333, 0.0954], ["Si", 0.5, 0.6667, 0.0954], ["Si", 0.5, 0.1667, 0.0954], ["Si", 0.6667, 0.5, 0.0954], ["Si", 0.8333, 0.8333, 0.0954], ["Si", 0.6667, 1.0, 0.0954], ["Si", 0.8333, 0.3333, 0.0954], ["Si", 0.0, 0.6667, 0.0954], ["Si", 0.0, 0.1667, 0.0954], ["C", 0.1667, 0.6667, 0.1074], ["C", 0.3333, 0.0, 0.1074], ["C", 0.1667, 0.1667, 0.1074], ["C", 0.3333, 0.5, 0.1074], ["C", 0.5, 0.8333, 0.1074], ["C", 0.5, 0.3333, 0.1074], ["C", 0.6667, 0.6667, 0.1074], ["C", 0.8333, 0.0, 0.1074], ["C", 0.6667, 0.1667, 0.1074], ["C", 0.8333, 0.5, 0.1074], ["C", 0.0, 0.8333, 0.1074], ["C", 0.0, 0.3333, 0.1074], ["Si", 0.1667, 0.6667, 0.1432], ["Si", 0.3333, 0.0, 0.1432], ["Si", 0.1667, 0.1667, 0.1432], ["Si", 0.3333, 0.5, 0.1432], ["Si", 0.5, 0.8333, 0.1432], ["Si", 0.5, 0.3333, 0.1432], ["Si", 0.6667, 0.6667, 0.1432], ["Si", 0.8333, 0.0, 0.1432], ["Si", 0.6667, 0.1667, 0.1432], ["Si", 0.8333, 0.5, 0.1432], ["Si", 0.0, 0.8333, 0.1432], ["Si", 0.0, 0.3333, 0.1432], ["C", 1.0, 0.5, 0.155], ["C", 0.1667, 0.8333, 0.155], ["C", 0.0, 0.0, 0.155], ["C", 0.1667, 0.3333, 0.155], ["C", 0.3333, 0.6667, 0.155], ["C", 0.3333, 0.1667, 0.155], ["C", 0.5, 0.5, 0.155], ["C", 0.6667, 0.8333, 0.155], ["C", 0.5, 1.0, 0.155], ["C", 0.6667, 0.3333, 0.155], ["C", 0.8333, 0.6667, 0.155], ["C", 0.8333, 0.1667, 0.155], ["Si", 1.0, 0.5, 0.1909], ["Si", 0.1667, 0.8333, 0.1909], ["Si", 0.0, 0.0, 0.1909], ["Si", 0.1667, 0.3333, 0.1909], ["Si", 0.3333, 0.6667, 0.1909], ["Si", 0.3333, 0.1667, 0.1909], ["Si", 0.5, 0.5, 0.1909], ["Si", 0.6667, 0.8333, 0.1909], ["Si", 0.5, 1.0, 0.1909], ["Si", 0.6667, 0.3333, 0.1909], ["Si", 0.8333, 0.6667, 0.1909], ["Si", 0.8333, 0.1667, 0.1909], ["C", 0.1667, 0.6667, 0.2028], ["C", 0.3333, 0.0, 0.2028], ["C", 0.1667, 0.1667, 0.2028], ["C", 0.3333, 0.5, 0.2028], ["C", 0.5, 0.8333, 0.2028], ["C", 0.5, 0.3333, 0.2028], ["C", 0.6667, 0.6667, 0.2028], ["C", 0.8333, 0.0, 0.2028], ["C", 0.6667, 0.1667, 0.2028], ["C", 0.8333, 0.5, 0.2028], ["C", 0.0, 0.8333, 0.2028], ["C", 0.0, 0.3333, 0.2028], ["H", 0.1667, 0.6667, 0.2231], ["H", 0.3333, 0.0, 0.2231], ["H", 0.1667, 0.1667, 0.2231], ["H", 0.3333, 0.5, 0.2231], ["H", 0.5, 0.8333, 0.2231], ["H", 0.5, 0.3333, 0.2231], ["H", 0.6667, 0.6667, 0.2231], ["H", 0.8333, 0.0, 0.2231], ["H", 0.6667, 0.1667, 0.2231], ["H", 0.8333, 0.5, 0.2231], ["H", 0.0, 0.8333, 0.2231], ["H", 0.0, 0.3333, 0.2231], ["Ti", 0.0569, 0.9868, 0.7955], ["Ca", 0.196, 0.7018, 0.9448], ["Ca", 0.671, 0.2939, 0.7615], ["O", 0.8, 0.8331, 0.6093], ["Ca", 0.0022, 0.338, 0.9465], ["O", 0.6947, 0.4502, 0.9008], ["Ti", 0.8616, 0.7904, 0.6859], ["Ca", 0.0531, 0.5958, 0.6322], ["O", 0.6724, 0.8495, 0.5515], ["O", 0.0062, 0.9952, 0.5505], ["O", 0.1463, 0.4969, 0.6049], ["O", 0.7938, 0.8902, 0.6684], ["Ca", 0.7174, 0.5952, 0.6308], ["O", 0.3292, 0.6583, 0.9698], ["Ca", 0.366, 0.5755, 0.8316], ["O", 0.1812, 0.8661, 0.6088], ["O", 0.5093, 0.4863, 0.6055], ["Ca", 0.818, 0.8467, 0.8334], ["Ca", 0.8757, 0.1645, 0.6779], ["O", 0.0025, 0.5204, 0.5497], ["O", 0.1713, 0.3007, 0.913], ["O", 0.005, 0.0165, 0.9689], ["Ca", 0.0567, 0.2854, 0.6267], ["Ca", 0.9913, 0.8485, 0.8839], ["O", 0.3317, 0.055, 0.6533], ["O", 0.9357, 0.0438, 0.8067], ["Ca", 0.7036, 0.5092, 0.9436], ["Ca", 0.3253, 0.8047, 0.5749], ["O", 0.679, 0.3227, 0.5509], ["O", 0.7865, 0.4472, 0.8012], ["O", 0.0277, 0.9152, 0.7043], ["Ca", 0.3057, 0.2928, 0.9473], ["Ca", 0.7391, 0.2891, 0.6316], ["O", 0.243, 0.7372, 0.8354], ["O", 0.347, 0.1804, 0.55], ["O", 0.8067, 0.2768, 0.8432], ["Ca", 0.3348, 0.2739, 0.7869], ["Ti", 0.2475, 0.4544, 0.8921], ["O", 0.8704, 0.6875, 0.8532], ["O", 0.6666, 0.1001, 0.6605], ["O", 0.1449, 0.0824, 0.7666], ["Ca", 0.9593, 0.1288, 0.895], ["O", 0.1189, 0.7813, 0.9075], ["O", 0.6124, 0.3728, 0.6576], ["O", 0.2278, 0.0538, 0.8145], ["O", 0.0631, 0.1643, 0.6603], ["O", 0.8229, 0.1595, 0.6066], ["Ca", 0.8287, 0.3613, 0.8858], ["Ca", 0.3928, 0.2878, 0.6298], ["O", 0.8496, 0.5176, 0.6105], ["Ca", 0.5444, 0.4144, 0.7204], ["O", 0.3582, 0.1801, 0.7112], ["Ca", 0.9718, 0.6604, 0.5753], ["Ca", 0.6283, 0.5163, 0.8649], ["Ca", 0.3145, 0.479, 0.5779], ["O", 0.3356, 0.652, 0.5509], ["O", 0.0098, 0.5155, 0.9671], ["Ca", 0.6588, 0.679, 0.5751], ["Ca", 0.2816, 0.2218, 0.8476], ["O", 0.3423, 0.154, 0.9687], ["Ca", 0.6425, 0.1315, 0.5746], ["Ca", 0.5221, 0.3432, 0.573], ["O", 0.6715, 0.339, 0.9685], ["Ca", 0.1927, 0.0985, 0.6809], ["O", 0.9229, 0.7137, 0.6602], ["Ca", 0.001, 0.2347, 0.8317], ["Ca", 0.6902, 0.5913, 0.7915], ["O", 0.4947, 0.5011, 0.5504], ["Ca", 0.3654, 0.9492, 0.8141], ["Ca", 0.9899, 0.6425, 0.8233], ["O", 0.6003, 0.6573, 0.8241], ["O", 0.1641, 0.8347, 0.5517], ["Ca", 0.5305, 0.1655, 0.6826], ["O", 0.6587, 0.8214, 0.969], ["O", 0.3768, 0.4547, 0.8688], ["O", 0.1513, 0.3275, 0.5515], ["O", 0.8991, 0.9212, 0.9133], ["O", 0.8155, 0.6612, 0.5506], ["O", 0.69, 0.3199, 0.718], ["Ca", 0.8154, 0.4784, 0.6838], ["O", 0.8219, 0.2048, 0.9146], ["O", 0.324, 0.6265, 0.9092], ["Ca", 0.0244, 0.8623, 0.945], ["O", 0.5007, 0.4947, 0.9662], ["O", 0.1675, 0.3361, 0.9695], ["O", 0.8247, 0.1713, 0.969], ["O", 0.9369, 0.788, 0.7988], ["O", 0.8451, 0.6846, 0.9678], ["Ca", 0.6764, 0.9401, 0.6333], ["Ca", 0.8588, 0.01, 0.576], ["O", 0.0299, 0.0761, 0.8589], ["O", 0.4797, 0.9813, 0.5504], ["Ti", 0.6764, 0.2896, 0.8222], ["O", 0.1615, 0.1603, 0.6093], ["O", 0.5431, 0.4078, 0.7646], ["O", 0.4683, 0.1566, 0.6048], ["O", 0.9398, 0.3925, 0.6583], ["O", 0.2386, 0.3486, 0.8177], ["O", 0.4589, 0.8922, 0.6155], ["Ti", 0.3622, 0.9861, 0.6228], ["Ca", 0.9829, 0.3541, 0.5734], ["O", 0.8283, 0.1618, 0.5505], ["Ca", 0.1963, 0.9961, 0.7338], ["Ca", 0.1858, 0.0354, 0.5751], ["Ca", 0.6332, 0.1586, 0.9457], ["O", 0.498, 0.9798, 0.9681], ["O", 0.5766, 0.1448, 0.7991], ["Ca", 0.8208, 0.9923, 0.9477], ["Ca", 0.4871, 0.6717, 0.9456], ["Ca", 0.2154, 0.7086, 0.8793], ["O", 0.1698, 0.8389, 0.9699], ["Ca", 0.0095, 0.9506, 0.6317], ["O", 0.7337, 0.6266, 0.7027], ["O", 0.0966, 0.4513, 0.8751], ["O", 0.5403, 0.3114, 0.8395]]}, "definitions": "The barrier for holes is the channel's valence edge less the insulator's, and that for electrons is the insulator's conduction edge less the channel's. By our own rule, the glass's valence edge passes over one filled level for every 20 anions, which in oxides usually puts it 0.2 to 0.7 eV under the highest, and with nitrogen can put it further. Its conduction edge passes over up to as many empty levels that are spread over fewer than ten atoms.", "run_times": ["r²SCAN and HSE06 on the channel's crystal (8 atoms): 8 s on 16 vCPUs (Intel Xeon).", "melt, quench and vibrations of the glass with PET-MAD, 6 runs (111 atoms): 1,732 to 2,716 s each on 4 vCPUs (AMD EPYC).", "r²SCAN relaxation of the glass in the DFT code, 6 runs (111 atoms): 179 to 905 s each on 16 vCPUs (AMD EPYC, Intel Xeon).", "levels of the glass in the DFT code, once with HSE06 and twice with dielectric-dependent PBE0, 6 runs (111 atoms): 322 to 763 s each on 16 vCPUs (AMD EPYC, Intel Xeon).", "melt and quench of the insulator on the channel with PET-MAD, 10 runs (283 atoms): 867 to 1,650 s each on 16 vCPUs (AMD EPYC, Intel Xeon).", "r²SCAN relaxation of the stack in the DFT code, 10 runs (379 atoms): 303 to 1,277 s each on 16 vCPUs (AMD EPYC, Intel Xeon)."]}